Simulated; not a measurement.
{"formula": "AgCu3F6", "space_group": "C2/m", "property": "orbital make-up of the electronic states", "method": {"name": "r²SCAN+U (U = 3 eV on Cu), with Löwdin's projections of the states", "program": "our DFT code", "known_error": "In our tests on eleven compounds of Cr to Ni, VASP's U, which acts on other orbitals than our DFT code's, gave the d states 1 to 9 points more of the valence edge, in one made the lowest empty state another band's, and moved the d states' centre up by up to 0.4 eV and the anion's p down by up to 0.6 in the five where those were compared, while another choice of orbitals often changes a share by 10 to 60% of itself."}, "notes": ["Our DFT code projects the states on free atoms' orbitals, made orthogonal by Löwdin's method, and our own script averages over energy, so counts and shares are approximate.", "A shell's centre is the mean energy of the middle 80% of its filled states, over all its element's atoms, and its marks are the means around their 10% and 90% points. Its count includes its share of the bonds, so a formally empty shell has one too.", "What a shell has below the lowest energy that is counted, as in the 2s bands of N, O and F, is left out, so its count can be short.", "Energies are from the valence-band top, and states are counted down to −12 eV. A shell may have gaps between its marks, so its centre is a mean and needn't be a level. Weight in a distant band can pull a mark far out, and the centre too.", "The U lowers the filled states of the shell that it acts on and raises the empty ones, so these figures depend on its size.", "The shares of the highest filled and the lowest empty state are means over any states that are degenerate with them. Those within 0.3 eV can differ, since a flatter band nearby can outweigh that state.", "The rest of the states lies in shells that aren't named, such as most elements' outer s, or in no orbital, as between the atoms. Most metals' empty p shells aren't projected on, so their neighbours' counts and shares take in part of that weight.", "The remaining notes are on the crystal's structure and ground state.", "In our tests on five chlorides and bromides, the gap in r²SCAN with a U was up to 1.5 eV too narrow. We have tested no fluoride, whose gap may be several eV too narrow.", "r²SCAN+U can choose the wrong magnetic order, or give one to a crystal that really has none.", "Where Cu is beyond divalent, the gap and the moments can be false: r²SCAN with a U gave both to LaCuO₃, whose films are paramagnetic metals (Wang et al., arXiv:2504.07369, 2025).", "With a U, an order of the d orbitals can distort a crystal far more than it really does."], "caution": "The crystal's structure or ground state is in some doubt; see the notes after the results.", "values": {"filled_shells": {"Ag 4d": {"electrons_per_atom": 9.9, "centre_eV": -2.33, "lower_mark_eV": -3.9, "upper_mark_eV": -1.8}, "Cu 3d": {"electrons_per_atom": 9.4, "centre_eV": -3.56, "lower_mark_eV": -6.8, "upper_mark_eV": -1.0}, "F 2p": {"electrons_per_atom": 5.7, "centre_eV": -5.51, "lower_mark_eV": -7.3, "upper_mark_eV": -3.2}}, "shares_within_0.3_eV_of_the_valence_band_top_percent": {"Cu 3d": 82, "F 2p": 15, "Ag 4d": 1, "the rest": 3}, "shares_within_0.3_eV_of_the_conduction_band_bottom_percent": {"Cu 3d": 77, "F 2p": 19, "the rest": 4}, "shares_of_the_highest_filled_state_percent": {"Cu 3d": 80, "F 2p": 18, "Ag 4d": 1, "the rest": 2}, "shares_of_the_lowest_empty_state_percent": {"Cu 3d": 77, "F 2p": 16, "the rest": 6}}, "structure": {"cell": {"a": 10.817, "b": 7.307, "c": 3.142, "beta": 92.59}, "sites": [["Ag", "2a", 0, 0, 0], ["Cu", "2b", 0, 0.5, 0], ["Cu", "4f", 0.25, 0.25, 0.5], ["F", "4i", 0.1895, 0, 0.4673], ["F", "8j", 0.1242, 0.2966, 0.8944]], "relaxed_in": "r²SCAN+U (U = 3 eV on Cu)", "starting_structure": "a calculated one from the Alexandria database"}, "ground_state": {"method": "r²SCAN+U", "program": "our DFT code", "energy_above_hull_meV_per_atom": 90, "magnetic_order": "antiferromagnetic"}, "notes_on_the_results": {"notes": ["The remaining notes are on the crystal's structure and ground state.", "The crystal's relaxation began in space group Cmmm with 10 atoms in the primitive cell, and didn't keep that symmetry.", "The electrons with a U may settle in several states, and this is the lowest that a search found in this cell."]}, "run_times": {"this_property": ["Our DFT code, r²SCAN+U single point with density of states (10 atoms, 225 k-points, 1,458-point k-mesh for the density of states, spin-polarised): 78 s on 16 vCPUs (AMD EPYC)."]}}